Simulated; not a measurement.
{"property": "hyperfine couplings of a paramagnetic defect, as ESR and ENDOR would see them", "host": "α-Al₂O₃", "formula": "Al2O3", "defect": "Pd on a site of Al", "symbol": "Pd_Al", "charge": 0, "spin_S": "1/2", "method": "Every coupling is calculated by DFT, and not measured, in the plane-wave PAW program VASP 6.6.1 (a patched build), with the tensors as in Szász, Hornos, Marsman and Gali (Phys. Rev. B 88, 075202). Each is under its method's name: the screened hybrid HSE06; DD-PBE0, an unscreened hybrid with a share of 1/ε∞ = 0.322 of exact exchange (with ε∞ from r²SCAN in our DFT code); the meta-GGA r²SCAN; or the GGA PBEsol. With less exact exchange a trapped carrier tends to spread further. The cell has 190 sites, on r²SCAN's lattice from our DFT code, with the Γ point alone, a cutoff of 400 eV and the PAW files Al_GW, O and Pd_sv_GW. The starting structure and the spin came from an earlier search over sites, shapes and spins, in r²SCAN and HSE06 in our DFT code. HSE06 relaxed it at that spin, aiming at forces under 0.05 eV/Å. Each method was then made self-consistent at that one structure and spin, from HSE06's orbitals. The contact term includes VASP's perturbative term for the core's polarisation at O and Pd, which VASP finds with a GGA's potential in every method. It leaves out the frozen core's polarisation at Al. No quadrupole coupling is given for Pd, as the field gradient there depends too much on the PAW file or on spin–orbit coupling. The calculation is scalar-relativistic, with no spin–orbit coupling, and so has no g shift and no orbital term. It has no vibrations either. Nuclear spins, moments and abundances are from EasySpin's table, after Stone (IAEA INDC(NDS)-0658 and 0650).", "lab_check": "For transition-metal guests' own nuclei, the method missed its check against 28 measured couplings: HSE06's median error in a coupling's size was 39%, with 8 within 30%. DD-PBE0's was 39%, r²SCAN's 51% and PBEsol's 48%. Even the 16 d³ and d⁵ ions of V to Fe, which have little orbital moment, were all too small in size in HSE06, by 30 to 57%. The 5 d⁷ and d⁸ ions of Co, Ni and Cu, whose orbital term is left out, were all too large, by 15 to 216%. For nuclei other than transition-metal guests' own, the method passed its check against 73 measured couplings of 45 centres: HSE06's median error in a coupling's size was 7%, with 65 within 30%. DD-PBE0's was 7%, r²SCAN's 10% and PBEsol's 19%. HSE06's median error in 16 measured quadrupole couplings' sizes was 8%, and 58 of 71 centres had the point group of their source's model. Signs weren't checked, and many of the measured values were read from abstracts or from others' tables. Another 8 measured centres have no finished calculation.", "known_error": "In tests in HSE06 on a few centres, the largest coupling of the atom with the most spin changed by up to 7% in a cell twice as large (5 centres, in SiC, AlN, Si₃N₄ and HfO₂), by up to 3% with a higher cutoff and finer grids (9 centres), and by under 1% when relaxed further (10). In the first two of those tests, weaker couplings changed by up to 11% and 6%. All of those were at the Γ point. For five more centres in smaller cells of InGaZnO₄, In₂O₃ and ZnO, three of them at a mean-value point, the higher cutoff and finer grids changed none by over 4%. In narrower gaps the spin reaches further, and the errors are larger: for Se⁺ in Si, in PBEsol, 512 sites on a mesh changed the nearest Si's coupling by about 20%, and a weaker one by over a factor of two. Each PAW file was tested on a few small radicals or free ions, against all-electron X2C in PySCF in the same functional, with the coupling's operator by our own code. Each isotope below has VASP's error in a for the worst test with s-like spin, and for the worst with pure p or d spin, whose a comes from polarisation alone, where there was such a test. Those errors are percentages of the all-electron HSE06 value, and a positive one lies on the side away from zero. With p or d spin, much of r²SCAN's and PBEsol's difference from HSE06 in a is this error in the core's treatment, so b and the atoms' spins compare the functionals more fairly. The field gradients weren't tested in that way. Quadrupole couplings of B, Zn, Ga, Ge and In may be somewhat off. Searching 47 defects again, with three times the random moves, found a state that was over 0.1 eV lower at 5 of their 154 stable charges (3%), all in oxides.", "definitions": "Couplings are for H = S·A·I, with the state's whole spin S, and include the sign of the isotope's magnetic moment. The isotropic part a is the contact term. The axial part b is half of the dipolar principal value of largest size, so an axial tensor has a + 2b along its axis and a − b across it. At g = 2, 28.0 MHz splits a line by 1 mT. Vzz is the electric field gradient's principal value of largest size, and η is |Vxx − Vyy|/|Vzz|. In the methods other than HSE06, b and Vzz are from the principal values whose axes lie nearest to HSE06's. An atom's spin is the net spin, in electrons, of all the space that is nearer to it than to any other atom, so a vacancy's is shared among its neighbours. The parts by angular momentum are those within its PAW sphere, which misses much of a diffuse orbital and can take in some of a neighbour's. Places are in Å from the defect's middle. They and the axes are in the Cartesian frame of the primitive cell below. A small v is a vacancy.", "notes": ["Spin lies in the d shell of Pd. Except in high-spin d⁵ and octahedral d³, the missing orbital term can change its couplings by up to a factor of three, or even their sign.", "The quadrupole coupling of Al may be somewhat too small, through its PAW file."], "structure_in_HSE06": {"in_words": "One Pd lies on a 6-fold site of Al, with 6 O at 1.98 to 2.14 Å.", "atoms_as_element_x_y_z_spin": ["Pd 0.00 0.00 0.00 0.62", "O 1.76 -0.11 0.91 0.01", "O -0.78 1.58 0.91 0.02", "O -1.51 -0.02 -1.33 0.02", "O 0.78 -1.28 -1.34 0.02", "O -1.05 -1.55 0.93 0.14", "O 0.74 1.39 -1.45 0.14"]}, "spin_on_all_atoms_by_element": {"HSE06": {"Al": 0.0, "O": 0.38, "Pd": 0.62}, "DD-PBE0": {"Al": 0.0, "O": 0.36, "Pd": 0.64}, "r²SCAN": {"Al": 0.0, "O": 0.39, "Pd": 0.61}, "PBEsol": {"Al": 0.01, "O": 0.43, "Pd": 0.56}}, "isotopes": {"¹⁰⁵Pd": {"I": "5/2", "γ/2π_MHz/T": -1.959, "Q_barn": 0.66, "natural_abundance_percent": 22.33, "tests_on_radicals": {"with pure d spin": {"all_electron_a_in_HSE06_MHz": 134, "VASP's_error_percent": {"HSE06": 2, "r²SCAN": 11, "PBEsol": 0}}}}, "¹⁷O": {"I": "5/2", "γ/2π_MHz/T": -5.774, "Q_barn": -0.0256, "natural_abundance_percent": 0.038, "tests_on_radicals": {"with s-like spin": {"all_electron_a_in_HSE06_MHz": -275, "VASP's_error_percent": {"HSE06": 3, "r²SCAN": 15, "PBEsol": 6}}, "with pure p spin": {"all_electron_a_in_HSE06_MHz": -58.8, "VASP's_error_percent": {"HSE06": 5, "r²SCAN": 69, "PBEsol": 19}}, "VASP's_error_in_b_in_HSE06_percent": 2}}, "²⁷Al": {"I": "5/2", "γ/2π_MHz/T": 11.103, "Q_barn": 0.1466, "natural_abundance_percent": 100.0, "tests_on_radicals": {"with s-like spin": {"all_electron_a_in_HSE06_MHz": 640, "VASP's_error_percent": {"HSE06": -1, "r²SCAN": -5, "PBEsol": 0}}, "with pure p spin": {"all_electron_a_in_HSE06_MHz": -118, "VASP's_error_percent": {"HSE06": 4, "r²SCAN": 11, "PBEsol": -4}}, "VASP's_error_in_b_in_HSE06_percent": 0}}}, "about_the_shells": "No symmetry was imposed on the runs. The approximate point group has those of the crystal's operations that keep the nearby atoms within 0.07 Å (0.2 Å in a flexible network, if its bonds match), and the main spins and their couplings within 15%, in HSE06 or on a mesh if one was run. Spins and tensors are averaged over it, since the supercell and its k-point often have less symmetry than the defect. Where they split like nuclei by more than that, the group found is too low. A shell is the nuclei of one element that lie about as far from the defect's middle and whose principal values match within about 5% of the largest, by symmetry or by chance. Its values are their mean, and its place, neighbours and axis are those of one of them. Only the defect's own atoms, those with the most spin and the most strongly coupled are given, and none that lies nearly as close to the defect's image in the next cell. The values are for one frozen structure, whose spin can be gathered on fewer atoms than ESR finds. A real centre that hops or tunnels between like distortions shows their average, and one on another of the host's sites may differ.", "approximate_point_group": "C1", "shells": [{"nucleus": "¹⁰⁵Pd", "count": 1, "role": "the defect's own and the one with the most spin in HSE06", "place_Å": "0.00 0.00 0.00", "neighbours": "6 O at 1.98 to 2.14 Å", "spin_on_each_atom": {"HSE06": 0.62, "DD-PBE0": 0.636, "r²SCAN": 0.613, "PBEsol": 0.562}, "spin_in_its_sphere_in_HSE06": {"p": -0.004, "d": 0.625}, "isotropic_a_MHz": {"HSE06": 84.2, "DD-PBE0": 95.4, "r²SCAN": 93.7, "PBEsol": 44.4}, "core's_part_of_a_in_HSE06_MHz": 24.4, "axial_b_MHz": {"HSE06": -39.6, "DD-PBE0": -40.3, "r²SCAN": -36.7, "PBEsol": -36.9}, "principal_values_in_HSE06_MHz": [127, 120, 5.03], "axis_of_b_in_HSE06": "0.44 0.69 -0.57"}, {"nucleus": "¹⁷O", "count": 1, "place_Å": "-1.05 -1.55 0.93", "from_the_nearest_atom_with_the_most_spin_Å": 2.1, "neighbours": "3 Al at 1.80 to 1.92 Å and 1 Pd at 2.10 Å", "spin_on_each_atom": {"HSE06": 0.135, "DD-PBE0": 0.131, "r²SCAN": 0.141, "PBEsol": 0.146}, "spin_in_its_sphere_in_HSE06": {"s": 0.01, "p": 0.116}, "isotropic_a_MHz": {"HSE06": -81.2, "DD-PBE0": -83.9, "r²SCAN": -85.4, "PBEsol": -71.9}, "core's_part_of_a_in_HSE06_MHz": 19.0, "axial_b_MHz": {"HSE06": -24.0, "DD-PBE0": -23.6, "r²SCAN": -24.7, "PBEsol": -24.4}, "principal_values_in_HSE06_MHz": [-129, -57.3, -57.1], "axis_of_b_in_HSE06": "0.55 0.78 -0.28", "quadrupole_coupling_eQVzz/h_MHz": {"HSE06": 2.53, "DD-PBE0": 2.52, "r²SCAN": 2.42, "PBEsol": 2.46}, "η_in_HSE06": 0.59}, {"nucleus": "¹⁷O", "count": 1, "place_Å": "0.74 1.39 -1.45", "from_the_nearest_atom_with_the_most_spin_Å": 2.14, "neighbours": "3 Al at 1.82 to 1.96 Å and 1 Pd at 2.14 Å", "spin_on_each_atom": {"HSE06": 0.144, "DD-PBE0": 0.141, "r²SCAN": 0.149, "PBEsol": 0.156}, "spin_in_its_sphere_in_HSE06": {"s": 0.009, "p": 0.124}, "isotropic_a_MHz": {"HSE06": -75.3, "DD-PBE0": -77.9, "r²SCAN": -80.3, "PBEsol": -67.7}, "core's_part_of_a_in_HSE06_MHz": 20.6, "axial_b_MHz": {"HSE06": -25.6, "DD-PBE0": -25.3, "r²SCAN": -26.1, "PBEsol": -26.0}, "principal_values_in_HSE06_MHz": [-127, -49.7, -49.6], "axis_of_b_in_HSE06": "-0.20 -0.64 0.75", "quadrupole_coupling_eQVzz/h_MHz": {"HSE06": 2.32, "DD-PBE0": 2.32, "r²SCAN": 2.15, "PBEsol": 2.18}, "η_in_HSE06": 0.41}, {"nucleus": "¹⁷O", "count": 3, "place_Å": "0.78 -1.28 -1.34", "from_the_nearest_atom_with_the_most_spin_Å": 2.01, "neighbours": "3 Al at 1.87 to 2.02 Å and 1 Pd at 2.01 Å", "spin_on_each_atom": {"HSE06": 0.021, "DD-PBE0": 0.02, "r²SCAN": 0.019, "PBEsol": 0.025}, "spin_in_its_sphere_in_HSE06": {"s": 0.002, "p": 0.018}, "isotropic_a_MHz": {"HSE06": -17.1, "DD-PBE0": -17.2, "r²SCAN": -18.5, "PBEsol": -16.6}, "core's_part_of_a_in_HSE06_MHz": 2.95, "axial_b_MHz": {"HSE06": -4.64, "DD-PBE0": -4.54, "r²SCAN": -4.3, "PBEsol": -4.83}, "principal_values_in_HSE06_MHz": [-26.4, -12.5, -12.4], "axis_of_b_in_HSE06": "-0.47 0.51 0.72", "quadrupole_coupling_eQVzz/h_MHz": {"HSE06": -4.3, "DD-PBE0": -4.28, "r²SCAN": -4.25, "PBEsol": -4.27}, "η_in_HSE06": 0.74}, {"nucleus": "¹⁷O", "count": 1, "place_Å": "1.76 -0.11 0.91", "from_the_nearest_atom_with_the_most_spin_Å": 1.98, "neighbours": "3 Al at 1.83 to 1.97 Å and 1 Pd at 1.98 Å", "spin_on_each_atom": {"HSE06": 0.015, "DD-PBE0": 0.013, "r²SCAN": 0.013, "PBEsol": 0.019}, "spin_in_its_sphere_in_HSE06": {"s": 0.002, "p": 0.012}, "isotropic_a_MHz": {"HSE06": -13.3, "DD-PBE0": -13.3, "r²SCAN": -14.4, "PBEsol": -12.9}, "core's_part_of_a_in_HSE06_MHz": 1.99, "axial_b_MHz": {"HSE06": -3.49, "DD-PBE0": -3.37, "r²SCAN": -3.19, "PBEsol": -3.8}, "principal_values_in_HSE06_MHz": [-20.3, -9.92, -9.74], "axis_of_b_in_HSE06": "0.95 0.04 0.30", "quadrupole_coupling_eQVzz/h_MHz": {"HSE06": -4.8, "DD-PBE0": -4.77, "r²SCAN": -4.78, "PBEsol": -4.77}, "η_in_HSE06": 0.65}, {"nucleus": "¹⁷O", "count": 1, "place_Å": "-3.18 -2.67 0.87", "from_the_nearest_atom_with_the_most_spin_Å": 4.24, "neighbours": "4 Al at 1.83 to 2.01 Å", "spin_on_each_atom": {"HSE06": 0.007, "DD-PBE0": 0.006, "r²SCAN": 0.008, "PBEsol": 0.009}, "spin_in_its_sphere_in_HSE06": {"s": 0.001, "p": 0.005}, "isotropic_a_MHz": {"HSE06": -4.58, "DD-PBE0": -4.33, "r²SCAN": -5.6, "PBEsol": -5.67}, "core's_part_of_a_in_HSE06_MHz": 0.84, "axial_b_MHz": {"HSE06": -1.23, "DD-PBE0": -1.13, "r²SCAN": -1.44, "PBEsol": -1.6}, "principal_values_in_HSE06_MHz": [-7.03, -3.4, -3.31], "axis_of_b_in_HSE06": "0.90 0.40 0.20", "quadrupole_coupling_eQVzz/h_MHz": {"HSE06": 2.19, "DD-PBE0": 2.19, "r²SCAN": 2.07, "PBEsol": 2.03}, "η_in_HSE06": 0.88}, {"nucleus": "¹⁷O", "count": 1, "place_Å": "1.67 2.65 -3.50", "from_the_nearest_atom_with_the_most_spin_Å": 4.7, "neighbours": "4 Al at 1.85 to 1.98 Å", "spin_on_each_atom": {"HSE06": 0.007, "DD-PBE0": 0.007, "r²SCAN": 0.009, "PBEsol": 0.011}, "spin_in_its_sphere_in_HSE06": {"p": 0.006}, "isotropic_a_MHz": {"HSE06": -3.54, "DD-PBE0": -3.4, "r²SCAN": -4.49, "PBEsol": -4.17}, "core's_part_of_a_in_HSE06_MHz": 0.98, "axial_b_MHz": {"HSE06": -1.36, "DD-PBE0": -1.26, "r²SCAN": -1.62, "PBEsol": -1.82}, "principal_values_in_HSE06_MHz": [-6.27, -2.19, -2.17], "axis_of_b_in_HSE06": "-0.37 -0.44 0.82", "quadrupole_coupling_eQVzz/h_MHz": {"HSE06": 2.8, "DD-PBE0": 2.82, "r²SCAN": 2.68, "PBEsol": 2.58}, "η_in_HSE06": 0.43}, {"nucleus": "²⁷Al", "count": 1, "place_Å": "0.00 2.77 -0.46", "from_the_nearest_atom_with_the_most_spin_Å": 2.81, "neighbours": "6 O at 1.85 to 1.98 Å", "spin_on_each_atom": {"HSE06": -0.002, "DD-PBE0": -0.002, "r²SCAN": -0.002, "PBEsol": -0.001}, "spin_in_its_sphere_in_HSE06": {"s": -0.001, "p": -0.001, "d": -0.001}, "isotropic_a_MHz": {"HSE06": -5.03, "DD-PBE0": -5.1, "r²SCAN": -5.36, "PBEsol": -5.14}, "axial_b_MHz": {"HSE06": 0.62, "DD-PBE0": 0.62, "r²SCAN": 0.62, "PBEsol": 0.59}, "principal_values_in_HSE06_MHz": [-5.84, -5.44, -3.8], "axis_of_b_in_HSE06": "-0.07 1.00 -0.05", "quadrupole_coupling_eQVzz/h_MHz": {"HSE06": 1.57, "DD-PBE0": 1.6, "r²SCAN": 1.48, "PBEsol": 1.46}, "η_in_HSE06": 0.82}], "agreement_between_methods": {"about": "Each is against HSE06. The overlap is 1 − Σ|s − s′|/Σ(|s| + |s′|) over all atoms, and is 1 where their spins are the same. The counts and the mean are over the shells above that have a principal value of 5 MHz or more in HSE06, and the mean is of the changes' sizes, in the principal value whose axis lies nearest to that of HSE06's largest.", "DD-PBE0": {"overlap_of_the_atoms'_spins": 0.98, "shells_with_the_same_sign_of_a": "8 of 8", "same_strongest_shell": false, "mean_change_in_the_largest_principal_value_percent": 3}, "r²SCAN": {"overlap_of_the_atoms'_spins": 0.99, "shells_with_the_same_sign_of_a": "8 of 8", "same_strongest_shell": true, "mean_change_in_the_largest_principal_value_percent": 9}, "PBEsol": {"overlap_of_the_atoms'_spins": 0.94, "shells_with_the_same_sign_of_a": "8 of 8", "same_strongest_shell": true, "mean_change_in_the_largest_principal_value_percent": 13}}, "host_crystal": {"space_group": "R-3c", "primitive_cell_Å": ["-4.7596 0.0000 0.0000", "2.3798 -4.1219 0.0000", "-2.3798 1.3740 4.3321"], "supercell_matrix": [[-2, -3, -1], [0, 2, -1], [3, 0, -1]], "nearest_image_Å": 12.7}, "run_times": ["a rough start in PBEsol or PBEsol+U, an HSE06 relaxation, and the couplings in HSE06 and then in the three other methods, in VASP (190 atoms): 5,270 s on 16 vCPUs (AMD EPYC)."]}